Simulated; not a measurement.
{"formula": "TmNi2B2C", "space_group": "I4/mmm", "property": "relaxed structure and ground state", "method": {"name": "PBE0", "program": "our DFT code", "in_general": "The crystal is relaxed with density functional theory in our DFT code, a plane-wave PAW code, using PBE0, a hybrid functional with a quarter of exact exchange, with spin. DFT starts from a learned potential's guess (PET-MAD or PET-OMat) where that lies near the starting structure, and from the starting structure too where the guess goes far. A few collinear magnetic orders are tried wherever a moment survives, and the relaxation keeps the starting symmetry unless such an order lowers it. All this is at 0 K, for perfectly ordered crystals, without zero-point energy, spin–orbit coupling, a Hubbard U or long-range dispersion forces. Here r²SCAN relaxes each crystal first and searches its magnetic orders. PBE0 then relaxes it again on a coarser k-mesh, and its energy is corrected to the usual mesh by the change that r²SCAN shows between the two. In HSE06, where we tested it, that leaves an error of about 2 meV per atom in an insulator, and up to 20 in a metal. Where both functionals give a crystal no moments and a gap of over 0.15 eV, and r²SCAN shows that the coarser mesh displaces its structure, that is corrected in the same way.", "caveats": ["Elemental Ni's magnetic order and energy are in doubt, since its d orbitals have several states. In our tests in HSE06, a ferromagnet of lower symmetry lay 0.05 eV per atom below the cubic one that was compared.", "Holding 4f in the core can leave false steps in formation energy against La and Lu, which keep it in the valence. We haven't measured them in PBE0. A frozen 4f shell overstates the lanthanides' contraction. In our r²SCAN tests against measured cells, insulators' volumes were typically 2% too large with Pr or Nd and 1 to 2% too small with Dy to Tm, against 0.5% too large with Y, La or Lu.", "Our PAW files hold the 4f electrons of Tm in the core, as those of a trivalent ion, so its 4f moments and levels are left out unless a method treats that shell by name."]}, "notes": ["Tm is calculated as trivalent, with its 4f electrons held in the core, so their moment and levels are left out. Its PAW file is pslibrary's, regenerated by Quantum ESPRESSO 7.5's atomic code with an added f projector that was set by agreement with VASP.", "Holding 4f in the core can leave false steps in formation energy against La and Lu, which keep it in the valence. We haven't measured them in PBE0. A frozen 4f shell overstates the lanthanides' contraction. In our r²SCAN tests against measured cells, insulators' volumes were typically 2% too large with Pr or Nd and 1 to 2% too small with Dy to Tm, against 0.5% too large with Y, La or Lu.", "PBE0 began from r²SCAN's result, and ran on a coarser k-mesh. Its energy is corrected to the usual mesh by the change that r²SCAN shows between the two, which in a metal leaves it uncertain by 5 to 20 meV per atom.", "Elemental Ni's magnetic order and energy are in doubt, since its d orbitals have several states. In our tests in HSE06, a ferromagnet of lower symmetry lay 0.05 eV per atom below the cubic one that was compared."], "values": {"volume_Å3_per_atom": 10.42, "density_g_per_cm3": 8.5, "band_gap_eV": 0.0, "magnetic_order_without_4f_moments": "ferromagnetic", "net_spin_moment_without_4f_moments_μB_per_formula_unit": 0.27, "largest_atomic_spin_moment_without_4f_moments_μB": 0.16}, "structure": {"cell": {"a": 3.48, "c": 10.32}, "sites": [["Tm", "2a", 0, 0, 0], ["Ni", "4d", 0, 0.5, 0.25], ["B", "4e", 0, 0, 0.3565], ["C", "2b", 0, 0, 0.5]], "relaxed_in": "PBE0", "starting_structure": "a calculated one from the Materials Project", "before_relaxation": {"space_group": "I4/mmm", "cell": {"a": 3.493, "c": 10.482}, "sites": [["Tm", "2a", 0, 0, 0], ["Ni", "4d", 0, 0.5, 0.25], ["B", "4e", 0, 0, 0.358], ["C", "2b", 0, 0, 0.5]]}}, "notes_on_the_results": {"notes": ["Relaxed TmNi₂B₂C: space group I4/mmm, 6 atoms in the primitive cell, 10.42 Å³ per atom, 8.50 g/cm³", "Neighbours: Tm has 4 C at 2.46 Å, 8 B at 2.87 Å, 8 Ni at 3.11 Å and 4 Tm at 3.48 Å. Ni has 4 B at 2.06 Å, 4 Ni at 2.46 Å and 4 Tm at 3.11 Å [NiB₄ tetrahedron, angles 107 to 115°]. B has 1 C at 1.48 Å and 4 Ni at 2.06 Å. C has 2 B at 1.48 Å (180° apart) and 4 Tm at 2.46 Å.", "Formation energy: −0.499 eV per atom, from hcp Tm (space group P6_3/mmc, with weak antiferromagnetic 5d moments in PBE0), fcc Ni (space group Fm-3m, antiferromagnetic in the lowest state that our search found in PBE0, unlike the real metal), α-rhombohedral B (space group R-3m) and graphite (space group P6_3/mmc).", "Magnetism: ferromagnetic, with a net moment of 0.27 μB per formula unit (μ₀M = 0.050 T). The moments within atomic spheres, whose radii are about 0.4 of each atom's shortest bond and so grow with it, are Ni 0.16 μB. Tm's 4f moment is left out, since its 4f electrons are held in the core. r²SCAN gives smaller moments or none. These came from a start with parallel high spins in PBE0, which ended 5 meV per atom below its run from r²SCAN's state, before any atom moved. Opposed spins of that size weren't tried, so they may lie lower.", "r²SCAN had relaxed the crystal to 10.49 Å³ per atom.", "Band gap (PBE0): none, so it is a metal."]}, "run_times": {"this_calculation": ["Our DFT code, r²SCAN single point, 17 runs: from 6 s (6 atoms, 512 k-points, light settings) to 23 s (6 atoms, 1,600 k-points, spin-polarised) on 4 vCPUs, summing to 3.4 min.", "Our DFT code, r²SCAN relaxation (6 atoms, 576 k-points, 6 steps): 11 s on 4 vCPUs (AMD EPYC).", "Our DFT code, PBE0 single point, 3 runs (6 atoms, 243 k-points): from 29 s to 2.0 min (spin-polarised) on 16 vCPUs (AMD EPYC), summing to 3.4 min.", "Our DFT code, PBE0 relaxation, 2 runs (6 atoms, 243 k-points, 9 steps): 2.3 min and 6.1 min (spin-polarised) on 16 vCPUs (AMD EPYC).", "Together these used 3.4 vCPU-hours."]}}